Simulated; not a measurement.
{"formula": "La2Ni3Ir", "space_group": "R-3m", "property": "relaxed structure and formation energy", "method": {"name": "r²SCAN", "program": "dft", "known_error": "On alloys and other crystals with few anions or none in our tests, it missed measured formation enthalpies by 0.05 eV per atom and volumes by 1.5% on average. Its competing phases and elements may have used any of our builds. Put on one zero, their energies agreed within 0.13 meV per atom in nine of ten, but about one magnetic run in fifty ended in another state."}, "notes": ["A learned potential took the relaxation's first steps, and DFT finished it. No distortion of lower symmetry was looked for, except any that an order of spins or orbitals brings, so the crystal may be unstable against one.", "The values with spin–orbit coupling rest on a further run, with no atom moved. All the others leave it out.", "The hull is built from a list of measured and predicted phases of these elements, in the same method. Most of those were relaxed by a learned potential and then loosely by DFT, which in a few left the potential's cell as it was.", "In our tests the cohesive energies of 22 transition metals missed by 0.4 eV per atom on average, and a compound carries its elements' errors in proportion.", "The states at the Fermi level are averaged over about 0.1 eV.", "The formation energy is relative to double hcp La, ferromagnetic fcc Ni and fcc Ir.", "Our list of phases has no other structure of this formula, so none was compared."], "structure": {"cell": {"a": 5.186, "c": 13.078}, "sites": [["La", "6c", 0, 0, 0.3759], ["Ni", "9d", 0.5, 0, 0.5], ["Ir", "3a", 0, 0, 0]], "relaxed_in": "r²SCAN", "before_relaxation": {"source": "a calculated one from the Alexandria database", "space_group": "R-3m", "cell": {"a": 5.23, "c": 13.138}, "sites": [["La", "6c", 0, 0, 0.3754], ["Ni", "9d", 0.5, 0, 0.5], ["Ir", "3a", 0, 0, 0]]}}, "values": {"formation_energy_eV_per_atom": -0.425, "energy_above_hull_meV_per_atom": 20, "cohesive_energy_eV_per_atom": 5.25, "band_gap_eV": 0.0, "states_at_fermi_level_per_eV_per_atom": 0.71, "unenhanced_sommerfeld_coefficient_mJ_per_K2_per_mol_of_atoms": 1.68, "density_g_per_cm3": 10.57, "volume_Å3_per_atom": 16.92, "magnetic_order": "none", "formation_energy_with_spin_orbit_eV_per_atom": -0.421, "band_gap_with_spin_orbit_eV": 0.0, "states_at_fermi_level_with_spin_orbit_per_eV_per_atom": 0.73, "dimensions_of_bonding": 3, "is_polar": false, "nearest_neighbours_Å": {"Ni–Ni": 2.59, "Ni–Ir": 2.64, "La–Ir": 3.05}, "neighbours": {"La": "3 Ir at 3.05 Å, 9 Ni (6 at 3.06 and 3 at 3.12 Å) and 4 La (3 at 3.19 and 1 at 3.25 Å)", "Ni": "4 Ni at 2.59 Å, 2 Ir at 2.64 Å and 6 La (4 at 3.06 and 2 at 3.12 Å) [icosahedron]", "Ir": "6 Ni at 2.64 Å and 6 La at 3.05 Å [icosahedron]"}, "lowest_mixture_of_other_formulas": [{"formula": "La2Ni7", "space_group": "P6_3/mmc", "share_of_atoms": 0.643, "formation_energy_eV_per_atom": -0.257, "structure_is_from": "the Materials Project"}, {"formula": "LaIr", "space_group": "P6_3/mmc", "share_of_atoms": 0.191, "formation_energy_eV_per_atom": -0.8, "structure_is_from": "Alexandria"}, {"formula": "La4Ir3", "space_group": "I-43d", "share_of_atoms": 0.167, "formation_energy_eV_per_atom": -0.76, "structure_is_by_analogy": true}], "energy_above_that_mixture_meV_per_atom": 20}, "notes_on_the_results": {"notes": ["The relaxed crystal is itself among the listed phases, one from Alexandria.", "No lower state came from starting with parallel or opposed spins."]}, "run_times": {"relaxation_and_ground_state": ["The learned potential PET-OMat, first guess at the structure, which DFT may not use (6 atoms): 8 s on 4 vCPUs (AMD EPYC).", "r²SCAN single point, 10 runs: from 5 s (6 atoms, 7×7×7 k-mesh, light settings) to 26 s (12 atoms, 200 k-points, spin-polarised, light settings) on 4 vCPUs (AMD EPYC), summing to 1.7 min.", "r²SCAN single point, 3 runs (12 atoms, spin-polarised, light settings): from 17 s to 21 s (both of those: 200 k-points) on 16 vCPUs (AMD EPYC), summing to 58 s.", "r²SCAN relaxation (6 atoms, 7×7×7 k-mesh, 5 steps): 11 s on 4 vCPUs (AMD EPYC).", "r²SCAN single point with band energies (6 atoms, 432 k-points, bands at 247 k-points): 21 s on 4 vCPUs (AMD EPYC).", "r²SCAN single point with density of states (6 atoms, 6×6×6 k-mesh, 12×12×12 k-mesh for the density of states): 10 s on 4 vCPUs (AMD EPYC).", "r²SCAN+SOC single point with density of states (6 atoms, 6×6×6 k-mesh, 12×12×12 k-mesh for the density of states): 16 s on 16 vCPUs (AMD EPYC).", "Together these used 30 vCPU-minutes."]}}